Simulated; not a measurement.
{"formula": "AgZnPO4", "space_group": "P2_1", "property": "point defect", "of": {"defect": "interstitial H"}, "method": {"name": "HSE06 supercell at one k-point, with the atoms held where r²SCAN left them after a search in PBEsol, and corrected for its size", "program": "VASP 6.6.1, with our DFT code for the band gap and the permittivities, and pydefect 0.10.1 for the correction", "known_error": "Hydrogen's levels were 0.09 eV from measured ones on average in eight semiconductors, though in wide gaps it came out deep where a shallow state is also seen."}, "notes": ["Charges from +1 to −1 were calculated, in a supercell of 56 atoms whose images lie 9.7 Å apart. There, at one mean-value k-point, away from Γ, VASP relaxed twelve defect structures with PBEsol, and then, with r²SCAN, the best at each charge that the defect held. A relaxation stops, often at its first step in the second functional, once it is predicted to gain under 4 meV more in the first or 8 meV in the second, and that gain is counted. One that runs out of steps may have up to 50 meV left. The size correction (after Kumagai and Oba) uses a static permittivity of 8.0 to 8.6 by axis.", "Only its likeliest places were calculated, so a lower one may have been missed. Only the nearest neighbours are listed, so longer bonds may be left out.", "The remaining notes are on the crystal's structure and ground state.", "r²SCAN puts Cu's and Ag's filled d levels too high, so such a compound's gap is typically 0.8 to 1.5 eV too narrow, and can close."], "caution": "Some of these results are doubtful; see the notes after them.", "structure": {"cell": {"a": 5.009, "b": 8.322, "c": 8.889, "beta": 90.42}, "sites": [["Ag", "2a", 0.0392, 0, -0.0018], ["Ag", "2a", 0.459, 0.0055, 0.5073], ["Zn", "2a", 0.0555, 0.6927, 0.6689], ["Zn", "2a", 0.4785, 0.6879, 0.171], ["P", "2a", 0.0211, 0.3098, 0.6652], ["P", "2a", 0.4368, 0.2979, 0.1655], ["O", "2a", 0.1574, 0.7789, 0.474], ["O", "2a", 0.1641, 0.8195, 0.1967], ["O", "2a", 0.1734, 0.4703, 0.6519], ["O", "2a", 0.2301, 0.1745, 0.6821], ["O", "2a", 0.2565, 0.798, 0.8266], ["O", "2a", 0.3243, 0.2101, 0.3039], ["O", "2a", 0.3289, 0.4717, 0.163], ["O", "2a", 0.3403, 0.2139, 0.0199]], "relaxed_in": "r²SCAN", "starting_structure": "a calculated one from the Alexandria database"}, "values": {"host_band_gap_eV": 3.89, "stable_charges": [1, -1], "transition_levels": [{"charges": "+1/-1", "above_valence_band_eV": 3.12, "below_conduction_band_eV": 0.77}]}, "ground_state": {"method": "r²SCAN", "program": "our DFT code", "energy_above_hull_meV_per_atom": 9, "magnetic_order": "none"}, "notes_on_the_results": {"notes": ["VASP then ran HSE06 on three of the defect's structures and on the perfect cell, with the atoms held. Those are the states that were stable in r²SCAN or might become so, and the hybrid hasn't tested any other charge. The valence-band top is the perfect cell's highest level, moved by r²SCAN's step from its k-point to the true top, and the gap of 3.9 eV is HSE06's by our DFT code.", "As the Fermi level rises through the gap, the defect's charge goes from +1 to −1. (+1/−1) lies 3.12 eV above the valence-band top and 0.77 eV below the conduction-band bottom. It takes more than one electron at once (negative U), and there the charge 0 lies 0.69 eV higher by a hydrogen-like estimate.", "Counting from the valence-band top, the study from r²SCAN's energies, in the same gap, has (+1/−1) at 2.94 eV.", "At a charge of +1, it has 1 O at 0.98 Å. At a charge of −1, it has 1 Ag at 1.70 Å and 1 Zn at 1.76 Å.", "At a charge of −1 at least one starting structure didn't settle, or rearranged the whole cell, and is left out.", "HSE06 often makes so wide a gap too narrow, by a few tenths of an eV or, in the widest, by over 2 eV, so levels may lie further from one edge or both than is given, and one just inside the true gap may be missed.", "The remaining notes are on the crystal's structure and ground state.", "The crystal lies 9 meV per atom above another structure of this formula, a measured one (COD 2228075) in space group P2_1/c."]}, "run_times": {"this_property": ["Our DFT code, r²SCAN single point (28 atoms, 24 k-points): 37 s on 4 vCPUs (Intel Xeon).", "Our DFT code, HSE06 single point with band energies (28 atoms, 45 k-points, bands at 4 k-points): 10 min on 16 vCPUs (Intel Xeon).", "Our DFT code, r²SCAN single point with band energies (28 atoms, 54 k-points, bands at 4 k-points): 16 s on 16 vCPUs (Intel Xeon).", "Our DFT code, r²SCAN DFPT Γ-point phonons, permittivity and Born charges with their ground state (28 atoms, 54 k-points, further k-points of its own for the field's response): 5.4 min on 16 vCPUs (Intel Xeon).", "pydefect, finite-size charge corrections, 14 runs: 2 to 4 s each on 4 vCPUs, summing to 32 s.", "Its runs, timed or not, include those on the perfect crystal, and the semilocal search for the defect's structures."]}}